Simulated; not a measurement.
{"formula": "Ti3Co2Pt", "space_group": "P4/mmm", "property": "electric field gradients and quadrupole couplings", "method": {"name": "r²SCAN", "program": "dft", "known_error": "These runs use the DFT code's usual PAW data, as the ground state did."}, "notes": ["The gradients are for atoms at rest. Vzz is the tensor's principal value of largest size. A coupling is the size of eQVzz/h, for the isotope's tabulated quadrupole moment Q (Stone, IAEA, INDC(NDS)-0833, 2021). A site's number counts its element's sites in the structure's order.", "Spin–orbit coupling is left out, which can move the gradients at and beside Pt. In our tests it moved some heavy elements' by next to nothing, and Bi's in Bi₂Se₃ by over half.", "We haven't compared a gradient at Pt with measurement, so the known error doesn't cover it.", "The gradients are those of the magnetic state, whose order, uneven filling of the orbitals or slight distortion can give a site a gradient or an asymmetry that the structure's symmetry forbids. Where it makes a site's atoms differ, the largest is given. An NQR line leaves out the hyperfine field of that order, which would split it.", "The remaining notes are on the crystal's structure and ground state.", "r²SCAN puts the magnetic metals Cr, Fe and Co too low in energy beside many of their compounds, so one that has been made can seem unstable, most of all where that element is among its competing phases.", "r²SCAN can give a metal moments that are too large, or that the real one lacks, and can choose the wrong order."], "caution": "Some of these results are doubtful; see the notes after them.", "values": {"sites": {"Ti1": {"Vzz_1e21_V_per_m2": -0.83, "asymmetry": 0.0, "isotope": "49Ti", "quadrupole_coupling_size_MHz": 4.96, "highest_NQR_line_MHz": 1.06}, "Ti2": {"Vzz_1e21_V_per_m2": 0.84, "asymmetry": 0.0, "isotope": "49Ti", "quadrupole_coupling_size_MHz": 5.03, "highest_NQR_line_MHz": 1.08}, "Co": {"Vzz_1e21_V_per_m2": 0.6, "asymmetry": 0.0, "isotope": "59Co", "quadrupole_coupling_size_MHz": 6.14, "highest_NQR_line_MHz": 1.31}, "Pt": {"Vzz_1e21_V_per_m2": -18.6, "asymmetry": 0.0, "Vzz_axis": "along c (towards a neighbouring Co)"}}}, "structure": {"cell": {"a": 3.076, "c": 9.015}, "sites": [["Ti", "1a", 0, 0, 0], ["Ti", "2g", 0, 0, 0.3209], ["Co", "2h", 0.5, 0.5, 0.1649], ["Pt", "1d", 0.5, 0.5, 0.5]], "relaxed_in": "r²SCAN", "starting_structure": "a calculated one from the Alexandria database"}, "ground_state": {"method": "r²SCAN", "program": "dft", "energy_above_hull_meV_per_atom": 48, "magnetic_order": "ferromagnetic", "kind_of_order_is_decided_in_this_method": false}, "notes_on_the_results": {"notes": ["By Löwdin's projections in the DFT code, Pt's d orbitals hold 8.93 electrons, and dxy + dx²−y² − (dxz + dyz)/2 − dz² is +0.05, with z along the axis of Vzz. These counts move charge from anions to cations, so they compare only between sites with like neighbours, and to about 0.03 electron. A positive imbalance makes Vzz more positive, but uneven p orbitals, which aren't counted, often outweigh it.", "The gradient at Pt is what is left of large parts that cancel.", "At Ti1, Ti2 and Co, a coarser mesh of k-points may change the gradient by up to a quarter, or by 0.04 × 10²¹ V/m² where it is small.", "The remaining notes are on the crystal's structure and ground state.", "The crystal's relaxation moved far from the starting structure.", "The magnetic order is undecided, since the lowest states are too close to rank with confidence."]}, "run_times": {"this_property": ["r²SCAN single point with electric field gradients (6 atoms, 4,704 k-points, spin-polarised): 6.3 min on 4 vCPUs (Intel Xeon).", "r²SCAN single point with electric field gradients on a coarser k-mesh as a check (6 atoms, 2,250 k-points, spin-polarised): 2.7 min on 4 vCPUs (Intel Xeon).", "r²SCAN single point (6 atoms, 1,014 k-points, spin-polarised): 55 s on 4 vCPUs (AMD EPYC).", "Together these used 40 vCPU-minutes."]}}